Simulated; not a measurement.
{"formula": "UPH", "space_group": "P-6m2", "property": "magnetic ground state among collinear orders", "method": {"name": "r²SCAN", "program": "dft", "known_error": "On compounds of Ce, Yb and the actinides in our tests, it told rightly whether a magnet has a net moment or is an antiferromagnet in 29 of 41, and gave moments to 30 of 43 that have no magnetic order. Its competing phases and elements may have used any of our builds. Put on one zero, their energies agreed within 0.13 meV per atom in nine of ten, but about one magnetic run in fifty ended in another state."}, "notes": ["The moments are spins alone, and a site's is that within a sphere whose radius is about 0.4 of its atom's shortest bond.", "The values with spin–orbit coupling rest on a further run, with no atom moved and the spins started along c. All the others leave it out. A small change in an actinide's spin doesn't show that the coupling matters little.", "The polarisation is averaged over about 0.1 eV.", "A partly filled 5f shell has several states in r²SCAN, and a calculation can end in one that is up to 0.1 eV per atom above the lowest, with another gap and another ranking of the magnetic orders. In our tests, r²SCAN's volumes for metals with moments on uranium ran from 4% too small to 7% too large.", "The moments on uranium are the spins alone, without the orbital moment, which opposes the spin and is usually as large or larger. The real moments on uranium, and their order, may be quite different, and in many such metals they vanish.", "r²SCAN can give a metal moments that are too large, or that the real one lacks, and can choose the wrong order."], "caution": "Some of these results are doubtful; see the notes after them.", "structure": {"cell": {"a": 3.849, "c": 3.73}, "sites": [["U", "1a", 0, 0, 0], ["P", "1d", "1/3", "2/3", 0.5], ["H", "1e", "2/3", "1/3", 0]], "relaxed_in": "r²SCAN", "starting_structure": "a calculated one, made by putting other elements into a structure from the Materials Project or the Crystallography Open Database and relaxing it with the learned potential PET-OMat"}, "values": {"magnetic_order": "ferromagnetic", "kind_of_order_is_decided_in_this_method": true, "net_moment_μB_per_formula_unit": 2.0, "magnetisation_T": 0.49, "site_moments_μB": {"U": 1.61, "P": -0.1}, "spin_polarisation_at_fermi_level_percent": 85, "with_spin_orbit": {"sizes_of_spin_moments_μB": {"U": 1.48}, "net_spin_moment_μB_per_formula_unit": 1.87}, "without_it_on_the_same_k_points": {"sizes_of_spin_moments_μB": {"U": 1.61}, "net_spin_moment_μB_per_formula_unit": 2.0}, "list_of_orders": [{"order": "parallel spins", "energy_meV_per_magnetic_atom": 0}, {"order": "spins opposed in half of the U–U pairs at 3.73 Å, none at 3.85 Å and none at 6.67 Å", "energy_meV_per_magnetic_atom": 14.8}, {"order": "spins opposed in all of the U–U pairs at 3.73 Å, none at 3.85 Å and none at 6.67 Å", "energy_meV_per_magnetic_atom": 17.6}, {"order": "spins opposed in none of the U–U pairs at 3.73 Å, 2/3 at 3.85 Å and 2/3 at 6.67 Å", "energy_meV_per_magnetic_atom": 18.1}]}, "ground_state": {"method": "r²SCAN", "program": "dft", "energy_above_hull_meV_per_atom": 63}, "notes_on_the_results": {"notes": ["By their coarse meshes of k-points, the list's energies can be several meV off.", "The crystal lies 63 meV per atom above another structure of this formula, one built by analogy with a form of CePH, in space group P6_3/mmc.", "This is the lowest state found from eight collinear starts. The list's distances and energies, per U, are from rougher runs with fewer k-points, on the structure relaxed from parallel spins. With the two compared states relaxed and with the full k-points, the best other state (spins opposed in all of the pairs at 3.73 Å, none at 3.85 Å and none at 6.67 Å) lies 5.1 meV per U higher. The list leaves out further states, from +18.4 up.", "It isn't a half-metal: the minority spin has a gap of 0.45 eV, but the Fermi level lies 0.15 eV above it. DFT can miss strong correlation in the 5f bands of uranium, so the real states at the Fermi level may be quite different.", "Spin–orbit coupling takes the ground state's density of states at the Fermi level from 0.06 to 0.19 per eV per atom."]}}